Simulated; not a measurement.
{"formula": "Ti3O5(OH)2", "space_group": "C2/m", "property": "effective masses", "method": {"name": "r²SCAN+rVV10 without spin–orbit coupling or phonons, as the bare bands' conductivity masses, averaged over each edge's carriers at 300 K", "program": "The DFT code and BoltzTraP2 26.3.1"}, "notes": ["The layers lie in the bc plane.", "A carrier's mass is the harmonic mean over directions.", "The distance to the next band is the least at one k-point, among the states within 0.1 eV of the edge.", "Values are capped at 50 mₑ. A heavier mass is only rough, and the interpolation's noise can make it far too light.", "Coordinates of k are in the reciprocal axes of the conventional cell.", "The remaining notes are on the crystal's structure and ground state.", "In a wide-gap oxide of Ti, V, Nb, Ta, Mo or W, the gap in r²SCAN+rVV10 is typically 0 to 15% below the measured edge of absorption, by our tests."], "caution": "Some of these results are doubtful; see the notes after them.", "values": {"electron_mass_mₑ": 3.2, "electron_masses_by_direction_mₑ": {"along b": 1.1, "at 20° from c": "over 50", "at 20° from the normal to the bc plane": "over 50"}, "electron_mass_within_layers_mₑ": 2.2, "electron_density_of_states_mass_mₑ": 7.2, "effective_density_of_conduction_states_at_300_K_per_cm3": 4.8e+20, "conduction_bottom_at": "zone-boundary point k = (1, 0, 0)", "distance_to_the_next_conduction_band_eV": 0.05, "hole_mass_mₑ": 11, "hole_masses_by_direction_mₑ": {"along b": 9.9, "at 4° from [10−1]": 11, "at 25° from the normal to the ab plane": 12}, "hole_mass_within_layers_mₑ": 11, "hole_density_of_states_mass_mₑ": 14, "effective_density_of_valence_states_at_300_K_per_cm3": 1.4e+21, "valence_top_at": "near k = (0.22, 0.13, 0.2)", "distance_to_the_next_valence_band_eV": 0.0}, "structure": {"cell": {"a": 15.793, "b": 3.724, "c": 9.412, "beta": 98.29}, "sites": [["Ti", "4i", 0.1229, 0, 0.349], ["Ti", "4i", 0.1736, 0, 0.0172], ["Ti", "4i", 0.2286, 0, 0.7162], ["O", "4i", 0.0131, 0, 0.3581], ["O", "4i", 0.0779, 0, 0.1165], ["O", "4i", 0.133, 0, 0.8322], ["O", "4i", 0.1695, 0, 0.545], ["O", "4i", 0.2393, 0, 0.244], ["O", "4i", 0.2936, 0, 0.9545], ["O", "4i", 0.3467, 0, 0.6699], ["H", "4i", 0.0163, 0, 0.104], ["H", "4i", 0.044, 0, 0.6983]], "relaxed_in": "r²SCAN+rVV10", "starting_structure": "a calculated one from the Materials Project"}, "ground_state": {"method": "r²SCAN+rVV10", "program": "dft", "energy_above_hull_meV_per_atom": 89, "magnetic_order": "none"}, "notes_on_the_results": {"notes": ["Electrons, whose edge lies at the zone-boundary point k = (1, 0, 0): 1.09 mₑ along b, 130 at 20° from c and 200 at 20° from the normal to the bc plane, with a harmonic mean of 3.22. Within the layers the mass runs from 1.09 mₑ along b to 140 along c, with a harmonic mean of 2.16, or 2.13 with the heavier counted as 50. Their density-of-states mass, with all bands and valleys, is 7.17 mₑ. At the edge's own wavevector, the next band lies 0.09 eV higher. Among the states within 0.1 eV of the edge, that vertical distance falls to about 0.05 eV.", "The remaining notes are on the crystal's structure and ground state.", "Another structure of this formula, one from the Materials Project in space group Cm, lies 38 meV per atom below the crystal."], "on_the_method": {"known_error": "We have no test on bands as narrow as its electrons' and holes', whose masses depend strongly on the functional, and whose real carriers often hop as small polarons."}}, "run_times": {"this_property": ["r²SCAN+rVV10 single point with band energies, 4 runs (24 atoms, 36 k-points): from 8 s (bands at 69 k-points) to 58 s (bands at 320 k-points) on 16 vCPUs, summing to 1.9 min.", "r²SCAN+rVV10 single point with band energies (24 atoms, 36 k-points, bands at 1 k-point): 12 s on 4 vCPUs (AMD EPYC).", "BoltzTraP2, band interpolation and Boltzmann transport (24 atoms, 11 bands, 320 irreducible k-points): 7 s on 4 vCPUs (Intel Xeon).", "Together these used 32 vCPU-minutes."]}}